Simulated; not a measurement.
{"formula": "MnPdSb4", "space_group": "P2/m", "property": "surface energy and work function", "of": {"face": "(1 0 1)", "termination": "Sb, with Sb at 1.14 Å and MnPd at 1.83 Å beneath it as cut"}, "method": {"name": "r²SCAN on a slab", "program": "dft", "known_error": "In our r²SCAN tests on four faces of Fe and Ni, work functions were 0.25 to 1.0 eV too low, and Fe's mean surface energy matched measurement; other magnets' are untested."}, "notes": ["The slab was started in the crystal's magnetic order, and no other was tried at the face.", "The surface stress is rough: in our test on one face of a metal, it went from 0.8 to 1.9 N/m with the mesh and the thickness.", "The moments are sizes, for each element's outermost atoms, however deep those lie. Each is within a sphere whose radius is about 0.4 of its atom's shortest bond, so a change in that bond at the face changes the value by that alone.", "The slab is bare and stoichiometric. A learned potential (PET-OMat) chose its cut and starting positions, from which r²SCAN relaxed it. A reconstruction may have been missed, and no other thickness was tried.", "The values leave out spin–orbit coupling.", "The remaining notes are on the crystal's structure and ground state.", "r²SCAN can give a metal moments that are too large, or that the real one lacks, and can choose the wrong order."], "caution": "Some of these results are doubtful; see the notes after them.", "values": {"surface_energy_J_per_m2": 0.79, "work_function_eV": 4.81, "tensile_surface_stress_averaged_over_directions_N_per_m": 0.5, "outer_atoms_move_out_from_slab_middle_A": {"Sb": -0.1}, "moment_within_spheres_of_topmost_atoms_μB": {"Mn": 3.48}, "their_moment_within_spheres_in_the_crystal_μB": {"Mn": 3.46}}, "structure": {"cell": {"a": 5.494, "b": 3.948, "c": 6.66, "beta": 89.76}, "sites": [["Mn", "1a", 0, 0, 0], ["Pd", "1h", 0.5, 0.5, 0.5], ["Sb", "2m", 0.2042, 0, 0.6322], ["Sb", "2n", 0.2956, 0.5, 0.1356]], "relaxed_in": "r²SCAN", "starting_structure": "a calculated one, made by putting other elements into a structure from the Materials Project or the Crystallography Open Database and relaxing it with the learned potential PET-OMat", "slab": {"atoms": 24, "thickness_A": 17.0, "surface_cell": {"a": 3.95, "b": 8.62, "gamma": 90.0}}}, "ground_state": {"method": "r²SCAN", "program": "dft", "energy_above_hull_meV_per_atom": 29, "magnetic_order": "antiferromagnetic"}, "notes_on_the_results": {"notes": ["Relaxing moves Sb atoms by up to 1.1 Å, so the values are of a face that has rearranged, and may no longer end as it was cut.", "The cut breaks 5.9 Pd–Sb (2.68 Å) and 5.9 Sb–Sb (2.86 to 2.88 Å) bonds per nm², for the two new faces together.", "The remaining notes are on the crystal's structure and ground state.", "The crystal's relaxation moved far from the starting structure."]}, "run_times": {"this_property": ["The learned potential PET-OMat, first guess at the structure, which DFT may not use (12 atoms): 12 s on 4 vCPUs (AMD EPYC).", "The learned potential PET-OMat, screening and relaxations of candidate slabs, 3 runs (at most 96 atoms): from 57 s (1 face) to 5.9 min (13 faces) on 16 vCPUs (AMD EPYC), summing to 7.9 min.", "r²SCAN relaxation in a fixed cell, 3 runs (spin-polarised, cell with vacuum): from 1.8 min (24 atoms, 50 k-points, 7 steps) to 5.4 min (48 atoms, 16 k-points, 8 steps) on 16 vCPUs (AMD EPYC), summing to 9.1 min.", "r²SCAN single point, 6 runs (spin-polarised): from 38 s (12 atoms, 784 k-points) to 2.0 min (48 atoms, 36 k-points, cell with vacuum) on 16 vCPUs, summing to 6.8 min.", "Together these used 6.4 vCPU-hours.", "These runs were for 3 cuts of its faces together."]}}